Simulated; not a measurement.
{"formula": "Ti3Zn", "space_group": "Pm-3m", "property": "orbital make-up of the electronic states", "method": {"name": "r²SCAN, with Löwdin's projections of the states", "program": "our DFT code", "known_error": "In our tests on 61 crystals, our DFT code and VASP agreed within 0.05 eV on a centre and 1 point on a share nine times in ten, but another choice of orbitals often changes a share by 10 to 60% of itself, and typically moves a centre by 0.1 eV, or by 0.3 for an early metal's d and 0.7 for a metal's p."}, "notes": ["Our DFT code projects the states on free atoms' orbitals, made orthogonal by Löwdin's method, and our own script averages over energy, so counts and shares are approximate.", "A shell's centre is the mean energy of the middle 80% of its filled states, over all its element's atoms, and its marks are the means around their 10% and 90% points. Its count includes its share of the bonds, so a formally empty shell has one too.", "In our tests against measurement (in arXiv:1505.05245 and arXiv:2007.11150), r²SCAN put the d states of Zn and Cd 1.6 to 3.2 eV too high.", "Energies are from the Fermi level, and states are counted down to −17 eV. A shell may have gaps between its marks, so its centre is a mean and needn't be a level. Weight in a distant band can pull a mark far out, and the centre too.", "Densities of states are of both spins, and are converged to about 5%, except beside narrow peaks and in dips. Those at the Fermi level are averaged over about 0.1 eV, so beside a steep edge they take in its tail.", "The rest of the states lies in shells that aren't named, such as most elements' outer s, or in no orbital, as between the atoms. Most metals' empty p shells aren't projected on, so their neighbours' counts and shares take in part of that weight.", "The remaining notes are on the crystal's structure and ground state.", "r²SCAN can give a metal moments that are too large, or that the real one lacks, and can choose the wrong order."], "caution": "The crystal's structure or ground state is in some doubt; see the notes after the results.", "values": {"filled_shells": {"Ti 3d": {"electrons_per_atom": 3.1, "centre_eV": -1.12, "lower_mark_eV": -3.1, "upper_mark_eV": -0.2}, "Zn 3d": {"electrons_per_atom": 9.9, "centre_eV": -6.94, "lower_mark_eV": -7.0, "upper_mark_eV": -6.8}}, "states_at_the_fermi_level_per_eV_per_atom": 0.91, "mean_states_per_eV_per_atom_in_ranges_from_the_fermi_level": {"−1.5 to 0 eV": 1.34, "−0.3 to 0 eV": 1.11, "0 to 0.3 eV": 0.78, "0 to 1.5 eV": 1.01}, "shares_at_the_fermi_level_percent": {"Ti 3d": 87, "Zn 3d": 1, "the rest": 12}, "states_at_the_fermi_level_per_eV_per_atom_of_its_element": {"Ti 3d": 1.06, "Zn 3d": 0.02}}, "structure": {"cell": {"a": 4.011}, "sites": [["Ti", "3c", 0, 0.5, 0.5], ["Zn", "1a", 0, 0, 0]], "relaxed_in": "r²SCAN", "starting_structure": "a calculated one from the Materials Project"}, "ground_state": {"method": "r²SCAN", "program": "our DFT code", "energy_above_hull_meV_per_atom": 22, "magnetic_order": "antiferromagnetic"}, "notes_on_the_results": {"notes": ["Within 1.5 eV of the Fermi level the density of states, per eV and atom and averaged over about 0.1 eV, is highest (1.66) at −1.00 eV. It stays above half of that from −1.53 to +0.08 eV, which reaches beyond those 1.5 eV. Within 1.5 eV of the Fermi level it is lowest (0.39) at the upper end of that range.", "The remaining notes are on the crystal's structure and ground state.", "Another structure of this formula, one built by analogy with a form of Ti₃Hg, in space group Pm-3n, lies 12 meV per atom below the crystal.", "In its magnetic order, a distortion strains the crystal by up to 0.4%, which is averaged out in the structure that is given."]}, "run_times": {"this_property": ["Our DFT code, r²SCAN single point with density of states (8 atoms, 405 k-points, 2,304-point k-mesh for the density of states, spin-polarised): 25 s on 16 vCPUs (Intel Xeon)."]}}